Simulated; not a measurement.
{"formula": "Eu2CmTaO6", "space_group": "P2_1/c", "property": "Mössbauer parameters", "of": {"nucleus": "151Eu"}, "method": {"name": "r²SCAN", "program": "dft", "known_error": "In our tests its isomer shifts missed 26 measured ones by 1.3 mm/s on average, of a range of 14."}, "notes": ["The parameters are for atoms at rest. Velocities are for the γ ray of 21.54 keV. The coupling is eQVzz, for the ground level's tabulated quadrupole moment Q of +903 mb (Stone, IAEA, INDC(NDS)-0833, 2021).", "The isomer shift is against EuF₃, from the density at the nucleus by a straight line that is fitted to the measured shifts of 26 sites. It spreads the shifts of Eu(II) about half as widely again as they are measured. For Eu(III) it has held only in oxides and a fluoride. Beside Cl and Br, r²SCAN left that ion partly divalent, and its shift 4 mm/s too low. We haven't compared this nucleus's calculated couplings with measured ones.", "Spin–orbit coupling is left out, which can move the gradients at and beside Eu, Cm and Ta. In our tests it moved some heavy elements' by next to nothing, and Bi's in Bi₂Se₃ by over half.", "The gradients are those of the magnetic state, whose order, uneven filling of the orbitals or slight distortion can give a site a gradient or an asymmetry that the structure's symmetry forbids.", "The remaining notes are on the crystal's structure and ground state.", "Nearly all the compounds of Cm from which the hull is built are copies of like elements' compounds, so a missing competing phase is likelier than usual.", "r²SCAN can make the volume of a compound of divalent Eu 5% too small.", "r²SCAN puts europium's filled 4f states too high, so the real gap may be much wider than r²SCAN's.", "The ground state's two gaps alone don't show whether spin–orbit coupling has inverted the bands.", "With spin–orbit coupling a gap in r²SCAN is usually too narrow, unless the bands are inverted, so it needn't be nearer the real one than the gap without.", "r²SCAN can choose the wrong magnetic order, or give one to a crystal that really has none."], "caution": "The crystal's structure or ground state is in some doubt; see the notes after the results.", "values": {"sites": {"Eu": {"isomer_shift_mm_per_s": -12.0, "quadrupole_coupling_mm_per_s": -14.6, "Vzz_1e21_V_per_m2": -11.6, "asymmetry": 0.46, "Vzz_axis": "at 60° to its shortest bond (to O)"}}}, "structure": {"cell": {"a": 5.805, "b": 5.985, "c": 10.103, "beta": 124.74}, "sites": [["Eu", "4e", 0.2644, 0.051, 0.7493], ["Cm", "2a", 0, 0, 0], ["Ta", "2d", 0.5, 0, 0.5], ["O", "4e", 0.1675, 0.0372, 0.2714], ["O", "4e", 0.2751, 0.6862, 0.0518], ["O", "4e", 0.3792, 0.2244, 0.0594]], "relaxed_in": "r²SCAN", "starting_structure": "a guess, made by putting other elements into another crystal's structure, with its cell estimated from like compounds, by learned potentials and a fit to DFT's volumes"}, "ground_state": {"method": "r²SCAN", "program": "dft", "energy_above_hull_meV_per_atom": 12, "magnetic_order": "ferrimagnetic", "kind_of_order_is_decided_in_this_method": false}, "notes_on_the_results": {"notes": ["No hyperfine field is given, since in our tests at Eu and Gd its contact part was 3 to 8 times the whole measured field.", "The remaining notes are on the crystal's structure and ground state.", "One structure of this formula that might lie lower, Eu₂CmTaO₆ (structure by analogy, space group Pc, with 20 atoms in its primitive cell), went uncalculated, so the energy above the hull may be too low.", "Going by its formulas, the lowest mixture of competing phases holds more trivalent Eu than the crystal does. r²SCAN binds that ion too weakly, and so puts the crystal too low against that mixture.", "The magnetic order is undecided, since the lowest states are too close to rank with confidence.", "The gap depends on the order: in r²SCAN and on the same k-points, another state, with opposed spins and no net moment, has a gap that is 0.21 eV wider."]}, "run_times": {"this_property": ["r²SCAN single point with electric field gradients (20 atoms, 160 k-points, spin-polarised): 2.2 min on 16 vCPUs (Intel Xeon)."]}}